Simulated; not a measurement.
{"formula": "ScMgPt2", "space_group": "Fm-3m", "property": "Bader charges", "method": {"name": "r²SCAN, with Bader's analysis of the density", "program": "our DFT code", "known_error": "In our tests on over 100 crystals, our DFT code's and VASP's mean charges of an element differed by 0.01 e in the median, and by about 0.3 e at most, in perchlorates, where our DFT code's match a calculation with all the electrons."}, "notes": ["A Bader charge is not an oxidation state: in a salt it's usually smaller, and in an alloy it also counts how the atoms share the space.", "Our own script averages the atoms' charges, and gives any maximum of the density on a bond between two like atoms of a non-metal or metalloid to those atoms.", "Electrons between the atoms, as in an electride, count as an atom's unless the density has a maximum there.", "The values leave out spin–orbit coupling."], "structure": {"cell": {"a": 6.435}, "sites": [["Sc", "4a", 0, 0, 0], ["Mg", "4b", 0.5, 0.5, 0.5], ["Pt", "8c", 0.25, 0.25, 0.25]], "relaxed_in": "r²SCAN", "starting_structure": "a calculated one from the Open Quantum Materials Database"}, "values": {"mean_charges_e": {"Sc": 1.7, "Mg": 1.62, "Pt": -1.66}, "mean_basin_volumes_Å3": {"Sc": 9.7, "Mg": 5.3, "Pt": 25.8}}, "ground_state": {"method": "r²SCAN", "program": "our DFT code", "energy_above_hull_meV_per_atom": 13, "magnetic_order": "none"}, "notes_on_the_results": {"notes": ["The remaining notes are on the crystal's structure and ground state.", "The crystal lies 13 meV per atom above another structure of this formula, one from OQMD in space group P4/mmm."]}, "run_times": {"this_property": ["Our DFT code, r²SCAN single point with Bader charges (4 atoms, 15×15×15 k-mesh): 8 s on 4 vCPUs (AMD EPYC)."]}}